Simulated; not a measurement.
{"title": "HCl breaking the last Ge–Ge back bond of (*Ge)GeF₃, on Ge(110), with one F on each top Ge atom (after 2 F₂)", "sort": "cleavage of the last back bond", "process": "chemical etching, by neutral molecules or atoms in a vacuum, with no ions, light or solvent", "equation": "(*Ge)GeF₃ + HCl(g) → *GeH + GeClF₃(g)", "notation": "A star marks an atom that is bound to the rest of the solid, a dot a dangling bond, and (g) one molecule or atom in the gas.", "surface": "Ge(110), with one F on each top Ge atom. It was made from the H-ended face, with F in place of each H. The surface had already been through (*Ge)(*GeF)₂GeF + F₂(g) → (*Ge)(*GeF)GeF₂ + *GeF₂. Then came (*Ge)(*GeF)GeF₂ + F₂(g) → (*Ge)GeF₃ + *GeF₂. Each earlier step gave the lowest such product that a search found, whatever its barrier.", "molecules": ["HCl, hydrogen chloride"], "series": [{"series": "A molecule breaks one of a surface atom's bonds (the proton's relay: none; the surface: Ge(110), with one F on each top Ge atom; the site: 1; the bond: to *Ge (a back bond); the atom's end groups: F₃; the atom's bonds to the solid: 1; the earlier steps: 2 × F₂)", "what_changes": "the etchant", "here": "HCl"}, {"series": "A molecule breaks one of a surface atom's bonds (the etchant: HCl; the proton's relay: none; the atom's end groups: F₃; the atom's bonds to the solid: 1; the earlier steps: 2 × F₂; the kind of bond: one to the solid)", "what_changes": "the surface and its site", "here": "Ge(110), with one F on each top Ge atom; site 1; (*Ge)GeF₃; bond to *Ge (a back bond)"}, {"series": "A molecule breaks one of a surface atom's bonds (the etchant: HCl; the proton's relay: none; the surface: Ge(110), with one F on each top Ge atom; the site: 1; the atom's end groups at first: F; the kind of bond: one to the solid; the earlier steps' gas: F₂)", "what_changes": "the number of earlier steps on that atom", "here": "2, (*Ge)GeF₃, bond to *Ge (a back bond)"}], "method": {"slab": "The slab was cut from the bulk crystal, with 5 atomic layers and an H-capped back. The lowest layer and its H are held. For this record DFT relaxed all but the 24 held atoms of the slab's 88 (Ge₆₀H₁₂F₁₆), in a periodic cell of 12.00 by 11.31 Å at 90° (1.36 nm²) that is 25 Å high. The cell's sides and the held atoms' places were set beforehand, with our DFT code, another plane-wave PAW code.", "dft": "Plane-wave PAW DFT in VASP 6.6.1, with a cutoff of 500 eV, a 2×2 mesh of k-points shifted from Γ by 0.5 and 0.5 of a step, Gaussian smearing of 0.01 eV and a dipole correction. Each gas is one molecule in a box, at the same cutoff. The PAW datasets are VASP's Cl_h, F_GW_new, Ge_GW, Ge_d and H_GW, whose projectors are applied in real space on slabs. Of an element's two, the one with the d shell as valence is for its atoms in the bonds that the search named, those that leave, those bound to N, O or F before the step, and a gas's. Structures were converged on r²SCAN+rVV10's own forces, to 0.045 eV/Å unless a doubt says otherwise, by our optimiser, in which a learned potential only chooses the next point. Each energy is then a single point from a fresh start, with its total moment held at a whole number. Where a closed shell on a slab had orbitals that polarise easily, or a narrow gap, a start with opposed moments was tried too, and a triplet if that won, if the gap was narrow or, in r²SCAN+rVV10, if one atom had filled and empty levels close together. A molecule with a small gap was tried at other total moments. Other methods began from r²SCAN+rVV10's moments, and on a slab kept an open shell's total. The lowest state is given, and that search can miss a lower one. The values in HSE06-D3(BJ), rev-vdW-DF2 and RPBE are such single points on r²SCAN+rVV10's structures, and not those methods' own minima or saddles. RPBE has no dispersion term, so can put a state that dispersion binds, as it does a large adsorbed molecule, far too high. Short launches in RPBE start each run, seed its spins, and print the charges of r²SCAN+rVV10's orbitals, which they then hold still. Their energies and forces, of which VASP can warn, aren't used. HSE06's exact exchange is on VASP's coarser grid (PRECFOCK = Fast), which by an estimate puts about 1% of such cases off by 0.02 to 0.05 eV, or over 10% of a small value.", "search": "Paths were searched with the potential PET-MAD (PET-MAD-S 1.6, learned from r²SCAN without spin), with D3(BJ) added. From 1 choice of reacting atoms it relaxed 240 poses with the bonds half made, tried to climb from 23 of them to saddles, and drove the bonds from 78 other starts, and found 0 paths. One of the lowest paths was then tried in DFT. A path, or another reaction altogether, may exist. Beside those counts, a second search from 29 new starts, with another learned potential, offered DFT one further path. The lowest product was also sought by a second search, from new starts.", "zero_point_terms": "They are harmonic, from the vibrations of 11 atoms at and around the reacting bonds, with all the others held. DFT's are from central differences of 0.03 Å, which soften the turning of an X–H, so that a free H₂'s or HF's reads up to about 200i cm⁻¹. "}, "known_errors": ["Where 17 saddles from the same search were set against experiments, mostly for small molecules on silicon and metals, r²SCAN+rVV10's energy from the gas was off by 0.38 eV on average (70% of their mean size), and too low in 16. Against seven measured activation energies of eliminations from silanes, halodisilanes and germanes in the gas, r²SCAN+rVV10 with zero-point terms was off by 0.18 eV on average (8%), and missed our mark on the changes between like reactions (0.28 eV off, or about 100% of their mean size). On those molecules ωB97M-V (7%) and CCSD(T) (5%) met our marks. The highest step of one atom's removal didn't predict the measured activation energies of eight whole etches of Si and SiO₂, and missed our mark. Three of those, all by halogens or their atoms, had a stage for which no path to a stable product was found, and the other five were off by 0.8 eV on average (about 80%). These checks, and any counts of repeated searches, are from calculations in our DFT code, another code. The quickest 26 of 28 steps that were searched afresh in both codes had the same sort of outcome, though in one a search found only a part of the path. Their r²SCAN+rVV10 barriers and other energies differed by a mean 0.018 eV (under 2%), and by at most 0.05 eV but for two reaction energies (0.13 and 0.28 eV), whose searches probably found different products. The other 2 weren't compared.", "In a random 44 steps with a whole barrier, a harder search from another seed moved that by a mean 0.04 eV (3%), and lowered no highest saddle by over 0.05 eV, but in two it found only a barrier 0.3 or 0.5 eV (5 or 48%) higher. Of eight with a partial or stray path, it lowered one by 1.05 eV (75% of those barriers' mean). Of 11 with no barrier, it gave a saddle in one. ", "Energies are electronic ones, extrapolated to no smearing, with no zero-point, thermal or entropy terms and no spin–orbit coupling. They hold for this slab and coverage, and the slab's size wasn't varied for this case.", "A surface that earlier steps prepared may not be in its lowest form. ", "The earlier steps leave the group in a pit, where its neighbours' new atoms can press on it, and its leaving relieves that strain. "], "reacting_bonds": {"mechanism_searched": "The reacting Ge atom gains Cl, and the Ge atom from which it parts gains H.", "where_the_product's_search_began": "directly", "bonds_to_form": ["Ge49–Cl89", "Ge45–H90"], "bonds_to_break": ["Cl89–H90", "Ge49–Ge45"]}, "outcome": "No path for this step was found, so the barrier is unknown. The search ended thus: “It reacted in another way first.” The product is the lowest that a separate search with the potential found, relaxed by DFT.", "values": [{"quantity": "barrier", "definition": "No path was found.", "eV": null}, {"quantity": "adsorption energy", "definition": "The energy of the adsorbed complex less that of the reactants apart. It's negative where the gas binds, before it reacts. Only places near the reacting sites were searched.", "eV": {"r²SCAN+rVV10": -0.4, "HSE06-D3(BJ)": -0.32, "rev-vdW-DF2": -0.35, "RPBE": 0.05}, "agreement": "The slab's 3 methods with dispersion agree on the sign, and span 0.08 eV, or 20% of r²SCAN+rVV10's value. RPBE, without dispersion, has the opposite sign to r²SCAN+rVV10.", "zero_point_term_to_add_eV": {"r²SCAN+rVV10": 0.04}}, {"quantity": "reaction energy", "definition": "The energy of the products apart less that of the reactants apart. It's negative where the step releases energy.", "eV": {"r²SCAN+rVV10": -0.19, "HSE06-D3(BJ)": -0.46, "rev-vdW-DF2": -0.44, "RPBE": -1.64}, "agreement": "The slab's 3 methods with dispersion agree on the sign, and span 0.27 eV, or 142% of r²SCAN+rVV10's value. RPBE, without dispersion, has the same sign as r²SCAN+rVV10.", "zero_point_term_to_add_eV": {"r²SCAN+rVV10": 0.03}}], "states": {"about": "All of these are r²SCAN+rVV10's, unless a key names another method. An atom's number is its place in the cell, and a bonded neighbour is any atom within about 1.3 times the sum of the covalent radii, which at a saddle can be a mere contact. Energies count from the surface before the step, with any arriving gas far away. Stiff vibrations are the harmonic ones above 1300 cm⁻¹, of the atoms around the reacting bonds alone. A slab's gap and edges are those of the whole thin slab at its k-points, surface states and underside included, so they aren't the material's own. Those points omit Γ, so they can overstate even the slab's gap, and serve only to compare states. Where a molecule has no bound empty level, its LUMO is a state of its box. The dipole is the whole cell's, and is positive where its positive end is on top. Bader's charges are left out where their basins were doubtful, and on a slab with covalent bonds between like atoms, where their signs can mislead. Hirshfeld's are on another scale, and are usually several times smaller. ", "in_order": [{"state": "the surface before the step", "is": "a minimum", "lengths_Å": {"Ge49–Ge45": 2.42}, "bonded_neighbours_Å": {"Ge45": "Ge49 2.42, Ge37 2.43, Ge39 2.45, Ge28 2.47", "Ge49": "F73 1.73, F85 1.73, F87 1.76, F86 2.30, Ge45 2.42"}, "hirshfeld_charges_e": {"Ge45": 0.01, "Ge49": 0.48}, "gap_eV": {"r²SCAN+rVV10": 1.99, "HSE06-D3(BJ)": 2.37}, "band_edges_from_the_vacuum_eV": {"r²SCAN+rVV10": {"highest_filled": -7.7, "lowest_empty": -5.7}, "HSE06-D3(BJ)": {"highest_filled": -7.99, "lowest_empty": -5.62}}, "dipole_e_Å": -2.07}, {"state": "the arriving gas", "is": "a molecule of HCl", "lengths_Å": {"Cl89–H90": 1.28}, "stiff_vibrations_per_cm": [2979], "bonded_neighbours_Å": {"Cl89": "H90 1.28", "H90": "Cl89 1.28"}, "hirshfeld_charges_e": {"Cl89": -0.11, "H90": 0.11}, "homo_lumo_gap_eV": {"r²SCAN+rVV10": 7.79, "HSE06-D3(BJ)": 8.3}}, {"state": "the adsorbed complex", "is": "a minimum off the path, the lowest that was found with the gas whole, which may lie at another site", "energy_eV": -0.4, "lengths_Å": {"Cl89–H90": 1.29, "Cl89–Ge56": 3.14, "Cl89–Ge50": 3.63}, "stiff_vibrations_per_cm": [2889], "bonded_neighbours_Å": {"Ge50": "F74 1.74, Ge58 2.43, Ge56 2.44, Ge46 2.48", "Ge56": "F80 1.75, Ge54 2.40, Ge50 2.44, Ge37 2.48", "Cl89": "H90 1.29", "H90": "Cl89 1.29"}, "hirshfeld_charges_e": {"Ge50": 0.21, "Ge56": 0.18, "Cl89": -0.01, "H90": 0.11}, "gap_eV": {"r²SCAN+rVV10": 1.98, "HSE06-D3(BJ)": 2.36}, "dipole_e_Å": -1.91}, {"state": "the surface after the step", "is": "a minimum", "lengths_Å": {"Ge45–H90": 1.52}, "stiff_vibrations_per_cm": [2163], "bonded_neighbours_Å": {"Ge45": "H90 1.52, Ge39 2.42, Ge37 2.43, Ge28 2.44", "H90": "Ge45 1.52"}, "hirshfeld_charges_e": {"Ge45": 0.05, "H90": -0.05}, "gap_eV": {"r²SCAN+rVV10": 2.04, "HSE06-D3(BJ)": 2.41}, "band_edges_from_the_vacuum_eV": {"r²SCAN+rVV10": {"highest_filled": -7.57, "lowest_empty": -5.53}, "HSE06-D3(BJ)": {"highest_filled": -7.83, "lowest_empty": -5.43}}, "dipole_e_Å": -1.94}, {"state": "the leaving gas", "is": "a molecule of GeClF₃", "lengths_Å": {"Ge49–Cl89": 2.08}, "bonded_neighbours_Å": {"Ge49": "F85 1.70, F87 1.70, F73 1.70, Cl89 2.08", "Cl89": "Ge49 2.08"}, "hirshfeld_charges_e": {"Ge49": 0.68, "Cl89": -0.05}, "homo_lumo_gap_eV": {"r²SCAN+rVV10": 6.64, "HSE06-D3(BJ)": 7.76}}]}, "structures": {"about": "Positions in Å of the reacting groups and the atoms that hold them, with the vacuum along +z. The minima and saddles are r²SCAN+rVV10's. The slab is periodic in its plane, so two bonded atoms may be printed a cell apart.", "the surface before the step": "Ge28 5.99 1.43 11.30; Ge37 3.97 -1.57 13.18; Ge39 8.06 -1.51 13.24; Ge45 5.99 -0.21 13.15; Ge49 5.95 0.29 15.52; F73 4.75 0.93 16.58; F85 7.47 0.82 16.16; F86 5.62 2.43 14.73; F87 5.98 -1.35 16.15", "the surface after the step": "Ge28 6.00 1.40 11.26; Ge37 4.04 -1.48 13.24; Ge39 8.03 -1.47 13.14; Ge45 6.04 -0.10 13.19; F86 5.51 2.42 15.41; H90 6.11 0.68 14.49"}, "run_times": ["r²SCAN+rVV10 relaxation in VASP, with the learned potential PET-MAD choosing the steps (84 atoms): 1,266 s on 16 vCPUs (AMD EPYC).", "r²SCAN+rVV10 single point in VASP, after a rough start in RPBE, 15 runs (84 to 90 atoms): 346 to 564 s each on 32 vCPUs (AMD EPYC, Intel Xeon).", "search for the lowest product with the learned potential PET-MAD and D3(BJ), 3 runs (86 to 90 atoms): 151 to 323 s each on 16 vCPUs (AMD EPYC).", "r²SCAN+rVV10 relaxation in VASP, with the learned potential PET-MAD choosing the steps, 15 runs (84 to 90 atoms): 554 to 2,470 s each on 32 vCPUs (AMD EPYC, Intel Xeon).", "r²SCAN+rVV10 relaxation of a molecule in VASP, with the learned potential PET-MAD choosing the steps, 4 runs (2 to 5 atoms): 57 to 235 s each on 8 vCPUs (AMD EPYC, Intel Xeon).", "r²SCAN+rVV10 single point of a molecule in VASP, after a rough start in RPBE, 4 runs (2 to 5 atoms): 91 to 120 s each on 8 vCPUs (AMD EPYC, Intel Xeon).", "relaxations with the learned potential PET-MAD and D3(BJ) (88 atoms): 176 s on 8 vCPUs (AMD EPYC).", "search for the step's paths with the learned potential PET-MAD and D3(BJ), 2 runs (90 atoms): 5,569 to 13,101 s each on 16 vCPUs (AMD EPYC, Intel Xeon).", "starts for a second search with the learned potential PET-MAD and D3(BJ), 2 runs (90 atoms): 275 to 313 s each on 8 vCPUs (AMD EPYC).", "searches for saddles and their ends with a learned potential, and not DFT, 2 runs (90 atoms): 122 to 283 s each on one shared H100.", "first guesses at the step's saddles with the learned potential PET-MAD and D3(BJ) (90 atoms): 344 s on 16 vCPUs (AMD EPYC).", "relaxations with a learned potential, and not DFT (85 atoms): 11 s on one shared H100.", "checks of the proposed structures with the learned potential PET-MAD and D3(BJ) (90 atoms): 42 s on 8 vCPUs (Intel Xeon).", "rev-vdW-DF2 single point of a molecule in VASP, after a rough start in RPBE, 2 runs (2 to 5 atoms): 44 to 48 s each on 8 vCPUs (AMD EPYC).", "RPBE single point of a molecule in VASP, after a rough start in RPBE, 2 runs (2 to 5 atoms): 26 to 28 s each on 8 vCPUs (AMD EPYC).", "HSE06-D3(BJ) single point of a molecule in VASP, after a rough start in RPBE, 2 runs (2 to 5 atoms): 37 to 51 s each on 8 vCPUs (AMD EPYC).", "rev-vdW-DF2 single point in VASP, after a rough start in RPBE, 3 runs (85 to 88 atoms): 194 to 576 s each on 16 vCPUs (AMD EPYC).", "RPBE single point in VASP, after a rough start in RPBE, 3 runs (85 to 88 atoms): 322 to 489 s each on 16 vCPUs (AMD EPYC, Intel Xeon).", "HSE06-D3(BJ) single point in VASP, after a rough start in RPBE, 5 runs (85 to 90 atoms): 4,587 to 8,590 s each on 32 vCPUs (AMD EPYC, Intel Xeon).", "r²SCAN+rVV10 force constants by finite differences in VASP, 5 runs (85 to 90 atoms): 3,665 to 18,263 s each on 32 vCPUs (AMD EPYC, Intel Xeon).", "r²SCAN+rVV10 force constants by finite differences in VASP, 2 runs (2 to 5 atoms): 359 to 900 s each on 8 vCPUs (AMD EPYC).", "single points on a second search's paths with the learned potential PET-MAD and D3(BJ) (90 atoms): 207 s on 4 vCPUs (AMD EPYC).", "r²SCAN+rVV10 search for saddles and their ends in VASP, with the learned potential PET-MAD choosing the steps (90 atoms): 39,169 s on 32 vCPUs (AMD EPYC).", "rev-vdW-DF2 single point in VASP, after a rough start in RPBE, 2 runs (88 to 90 atoms): 235 to 284 s each on 32 vCPUs (AMD EPYC, Intel Xeon).", "RPBE single point in VASP, after a rough start in RPBE, 2 runs (88 to 90 atoms): 224 to 255 s each on 32 vCPUs (AMD EPYC, Intel Xeon)."]}